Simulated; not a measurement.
{"formula": "CsAu3Se2", "space_group": "P-3m1", "property": "refractive index and optical absorption", "method": {"name": "r²SCAN+rVV10 by independent particles, moved to HSE06's gap, without excitons, local fields, phonons or spin–orbit coupling", "program": "dft", "known_error": "In our tests on 54 crystals with direct gaps over 1.2 eV, it missed the refractive index measured below the gap by 3% on average, while Abbe numbers were about a quarter too high, and absorption near the edge was often only half the measured."}, "notes": ["The onsets share the error of HSE06's gap. In our tests on 150 semiconductors to which it gave 1 to 4 eV, HSE06 missed the measured gap by 0.3 eV on average, and was up to about 1 eV too narrow in ionic ones.", "The remaining notes are on the crystal's structure and ground state.", "The gap in r²SCAN+rVV10 is typically 20 to 30% too narrow, by our tests.", "With spin–orbit coupling a gap in r²SCAN+rVV10 is usually too narrow, so it needn't be nearer the real one than the gap without."], "caution": "Some of these results are doubtful; see the notes after them.", "values": {"refractive_index_at_long_wavelengths": 2.55, "electronic_permittivity": 6.48, "refractive_index_at_589_nm": 2.79, "refractive_index_at_589_nm_by_polarisation": {"across c": 2.86, "along c": 2.65}, "birefringence_at_long_wavelengths": 0.121, "birefringence_at_589_nm": 0.203, "abbe_number": null, "onset_of_direct_absorption_at_1_per_μm_eV": 2.66, "onset_above_band_gap_eV": 0.21, "onset_of_direct_absorption_at_10_per_μm_eV": 3.02, "direct_absorption_at_589_nm_per_μm": 0, "efficiency_of_an_ideal_solar_cell_0.5_μm_thick_by_direct_absorption_percent": 8.6}, "structure": {"cell": {"a": 6.282, "c": 5.144}, "sites": [["Cs", "1a", 0, 0, 0], ["Au", "3f", 0.5, 0, 0.5], ["Se", "2d", "1/3", "2/3", 0.1796]], "relaxed_in": "r²SCAN+rVV10", "starting_structure": "a measured one from the Crystallography Open Database"}, "ground_state": {"method": "r²SCAN+rVV10", "program": "dft", "energy_above_hull_meV_per_atom": 0, "magnetic_order": "none"}, "notes_on_the_results": {"notes": ["Every transition is moved up by 0.49 eV, which makes the least direct gap 2.65 eV, as in HSE06. The band gap in HSE06 is 2.45 eV, and without phonons nothing is absorbed between the two.", "The transition across r²SCAN+rVV10's least direct gap, at A, is allowed: its Kane energy 2|p|²/m is 3.66 eV, as a mean over polarisations (4.9 across c and 1.2 along c). Several states lie at each end, and the Kane energy is summed over those at one end.", "The polarisations' onsets lie close together: their spread, from where one reaches 1 per μm to where all do, is 0.04 eV.", "Up to 10 eV, the mean ε₂, smoothed, has peaks of 8.2 at 3.6 eV, 8.8 at 5.5 eV and 4.5 at 8.3 eV.", "The mean index rises by 0.2860 from 656 to 486 nm, for an Abbe number of 6.3, which doesn't count, since the crystal absorbs at or near those wavelengths.", "Sunlight (AM1.5G) offers 6.8 mA/cm² above the band gap of 2.45 eV, of which a film 500 nm thick on a mirror, with no reflection at its front, absorbs 4.4 by direct transitions. With only the radiative loss of a perfect absorber with that gap, a film's efficiency would be 8.6%.", "Spin–orbit coupling, which is left out, narrows the least direct gap by 0.32 eV, and may move the onsets by as much. A solar cell's efficiency could be far from this one."]}, "run_times": {"this_property": ["HSE06 single point with band energies (6 atoms, 80 k-points, bands at 3 k-points): 21 s on 16 vCPUs (AMD EPYC).", "r²SCAN+rVV10 single point with independent-particle optics, 2 runs (6 atoms, 150 k-points): 18 s (1 k-point for the optics, 12 empty bands) and 6.7 min (32 empty bands) on 4 vCPUs (AMD EPYC).", "Together these used 33 vCPU-minutes."]}}